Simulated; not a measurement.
{"material": "amorphous Sc₂O₃ on GaN", "family": "amorphous insulators on GaN and silicon carbide", "design": {"channel": "GaN", "host": "Sc", "guest": null, "share": 0.3, "nitrogen": 0}, "what": "one periodic stack of amorphous Sc₂O₃ and GaN(0001), with two interfaces", "formula": "Ga120Sc44H18N120O75", "method": "Quenched from the melt with the learned potential PET-MAD, and partly relaxed in r²SCAN with the channel's inner planes held. The barriers use this stack's line-up, HSE06 edges for the channel, and dielectric-dependent PBE0 edges for the vibrating glass. The channel is two mirrored halves, whose backs are capped with hydrogen and face each other across a gap.", "check_against_measurements": {"summary": "Barriers for holes were compared with 18 photoemission values from three groups, mostly of simple oxides on GaN. A change of insulator within one group's values was 0.63 eV off, against 1.03 eV for predicting no change, but among the metal oxides alone it was hardly better than predicting no change. Barriers for electrons failed the same check (1.6 eV off, no better than no change), and oxynitrides, the interface's own dipole and the other properties are unchecked.", "properties": {"barrier for holes": {"bar": "missed, with an error in a change of 0.63 eV, where 0.5 was allowed and predicting no change gives 1.03", "least_change_taken_as_resolved": "0.65 eV"}}, "failed": {"barrier for electrons": "an error in a change of 1.63 eV, against a bar of 0.50 and 1.60 for predicting no change"}}, "caveats": ["The hybrid's gaps of these glasses can miss those of real films by about 2 eV either way. Silica's is 9.9 eV against a measured 8.9 (Afanas'ev and Stesmans, 2000), and MgO's barriers on GaN are 2.3 eV for holes and 0.1 for electrons, against a measured 1.2 and 2.8 (Supardan and colleagues, 2019)."], "caution": "Some of these results are doubtful; see the notes after them.", "quench_ps": 13.8, "barriers_ev": {"electrons": 1.58, "holes": 1.043}, "r2scan_gap_at_one_k_point_ev": 2.319, "largest_force_left_ev_angstrom": 0.113, "structure_from_learned_potential": {"lattice_angstrom": [[9.567, 5.524, 0.0], [-9.567, 5.524, 0.0], [0.0, 0.0, 46.686]], "sites_fractional": [["Ga", 0.0063, 0.4998, 0.6008], ["Ga", 0.1717, 0.8308, 0.6011], ["Ga", 0.0067, 0.9989, 0.6027], ["Ga", 0.1729, 0.3307, 0.6005], ["Ga", 0.3391, 0.6657, 0.602], ["Ga", 0.3373, 0.1656, 0.6012], ["Ga", 0.5042, 0.499, 0.5988], ["Ga", 0.6719, 0.8324, 0.6027], ["Ga", 0.5058, 0.9966, 0.5998], ["Ga", 0.6722, 0.3305, 0.5982], ["Ga", 0.8418, 0.6692, 0.5996], ["Ga", 0.8395, 0.1636, 0.5998], ["N", 0.1736, 0.6664, 0.5873], ["N", 0.3384, 0.9984, 0.5874], ["N", 0.1699, 0.1638, 0.5872], ["N", 0.3365, 0.4994, 0.5871], ["N", 0.5047, 0.8297, 0.5874], ["N", 0.5033, 0.3305, 0.5865], ["N", 0.6723, 0.6677, 0.5872], ["N", 0.8393, 0.9966, 0.5877], ["N", 0.6721, 0.1632, 0.5864], ["N", 0.84, 0.5002, 0.5866], ["N", 0.0079, 0.8356, 0.5872], ["N", 0.0056, 0.3316, 0.5871], ["Ga", 0.168, 0.6669, 0.5455], ["Ga", 0.3338, 0.9998, 0.5455], ["Ga", 0.1664, 0.1656, 0.5455], ["Ga", 0.3333, 0.5002, 0.5453], ["Ga", 0.5006, 0.8323, 0.5456], ["Ga", 0.4997, 0.3324, 0.5449], ["Ga", 0.6677, 0.6678, 0.5454], ["Ga", 0.8342, 0.9992, 0.5458], ["Ga", 0.6674, 0.1658, 0.5448], ["Ga", 0.8347, 0.5004, 0.545], ["Ga", 0.0014, 0.8344, 0.5454], ["Ga", 0.0008, 0.3333, 0.5453], ["N", 0.0, 0.5, 0.5316], ["N", 0.1667, 0.8333, 0.5316], ["N", 0.0, 0.0, 0.5316], ["N", 0.1667, 0.3333, 0.5316], ["N", 0.3333, 0.6667, 0.5316], ["N", 0.3333, 0.1667, 0.5316], ["N", 0.5, 0.5, 0.5316], ["N", 0.6667, 0.8333, 0.5316], ["N", 0.5, 0.0, 0.5316], ["N", 0.6667, 0.3333, 0.5316], ["N", 0.8333, 0.6667, 0.5316], ["N", 0.8333, 0.1667, 0.5316], ["Ga", 0.0, 0.5, 0.4897], ["Ga", 0.1667, 0.8333, 0.4897], ["Ga", 0.0, 0.0, 0.4897], ["Ga", 0.1667, 0.3333, 0.4897], ["Ga", 0.3333, 0.6667, 0.4897], ["Ga", 0.3333, 0.1667, 0.4897], ["Ga", 0.5, 0.5, 0.4897], ["Ga", 0.6667, 0.8333, 0.4897], ["Ga", 0.5, 0.0, 0.4897], ["Ga", 0.6667, 0.3333, 0.4897], ["Ga", 0.8333, 0.6667, 0.4897], ["Ga", 0.8333, 0.1667, 0.4897], ["N", 0.1667, 0.6667, 0.476], ["N", 0.3333, 1.0, 0.476], ["N", 0.1667, 0.1667, 0.476], ["N", 0.3333, 0.5, 0.476], ["N", 0.5, 0.8333, 0.476], ["N", 0.5, 0.3333, 0.476], ["N", 0.6667, 0.6667, 0.476], ["N", 0.8333, 1.0, 0.476], ["N", 0.6667, 0.1667, 0.476], ["N", 0.8333, 0.5, 0.476], ["N", 0.0, 0.8333, 0.476], ["N", 1.0, 0.3333, 0.476], ["Ga", 0.1667, 0.6667, 0.4341], ["Ga", 0.3333, 1.0, 0.4341], ["Ga", 0.1667, 0.1667, 0.4341], ["Ga", 0.3333, 0.5, 0.4341], ["Ga", 0.5, 0.8333, 0.4341], ["Ga", 0.5, 0.3333, 0.4341], ["Ga", 0.6667, 0.6667, 0.4341], ["Ga", 0.8333, 1.0, 0.4341], ["Ga", 0.6667, 0.1667, 0.4341], ["Ga", 0.8333, 0.5, 0.4341], ["Ga", 0.0, 0.8333, 0.4341], ["Ga", 1.0, 0.3333, 0.4341], ["N", 0.0, 0.5, 0.4204], ["N", 0.1667, 0.8333, 0.4204], ["N", 0.0, 0.0, 0.4204], ["N", 0.1667, 0.3333, 0.4204], ["N", 0.3333, 0.6667, 0.4204], ["N", 0.3333, 0.1667, 0.4204], ["N", 0.5, 0.5, 0.4204], ["N", 0.6667, 0.8333, 0.4204], ["N", 0.5, 0.0, 0.4204], ["N", 0.6667, 0.3333, 0.4204], ["N", 0.8333, 0.6667, 0.4204], ["N", 0.8333, 0.1667, 0.4204], ["Ga", 0.0, 0.5, 0.3785], ["Ga", 0.1667, 0.8333, 0.3785], ["Ga", 0.0, 0.0, 0.3785], ["Ga", 0.1667, 0.3333, 0.3785], ["Ga", 0.3333, 0.6667, 0.3785], ["Ga", 0.3333, 0.1667, 0.3785], ["Ga", 0.5, 0.5, 0.3785], ["Ga", 0.6667, 0.8333, 0.3785], ["Ga", 0.5, 0.0, 0.3785], ["Ga", 0.6667, 0.3333, 0.3785], ["Ga", 0.8333, 0.6667, 0.3785], ["Ga", 0.8333, 0.1667, 0.3785], ["N", 0.1667, 0.6667, 0.3648], ["N", 0.3333, 1.0, 0.3648], ["N", 0.1667, 0.1667, 0.3648], ["N", 0.3333, 0.5, 0.3648], ["N", 0.5, 0.8333, 0.3648], ["N", 0.5, 0.3333, 0.3648], ["N", 0.6667, 0.6667, 0.3648], ["N", 0.8333, 1.0, 0.3648], ["N", 0.6667, 0.1667, 0.3648], ["N", 0.8333, 0.5, 0.3648], ["N", 0.0, 0.8333, 0.3648], ["N", 1.0, 0.3333, 0.3648], ["H", 0.3333, 1.0, 0.3429], ["H", 0.1667, 0.1667, 0.3429], ["H", 0.3333, 0.5, 0.3429], ["H", 0.5, 0.8333, 0.3429], ["H", 0.6667, 0.6667, 0.3429], ["H", 0.6667, 0.1667, 0.3429], ["H", 0.8333, 0.5, 0.3429], ["H", 0.0, 0.8333, 0.3429], ["H", 1.0, 0.3333, 0.3429], ["Ga", 0.0024, 0.5045, 0.0004], ["Ga", 0.1681, 0.8371, 0.0003], ["Ga", 0.002, 0.0043, 0.9993], ["Ga", 0.1682, 0.3374, 0.9981], ["Ga", 0.3333, 0.6692, 0.9993], ["Ga", 0.3354, 0.1719, 0.0001], ["Ga", 0.4968, 0.5004, 0.9996], ["Ga", 0.6665, 0.8376, 0.9998], ["Ga", 0.5034, 0.0043, 0.9999], ["Ga", 0.6681, 0.3361, 0.0013], ["Ga", 0.8363, 0.6696, 0.0013], ["Ga", 0.8335, 0.1668, 0.9995], ["N", 0.1671, 0.6701, 0.014], ["N", 0.3358, 0.0043, 0.0134], ["N", 0.1689, 0.1724, 0.0134], ["N", 0.332, 0.5024, 0.0133], ["N", 0.4996, 0.8356, 0.0135], ["N", 0.5014, 0.3371, 0.0139], ["N", 0.6661, 0.6688, 0.013], ["N", 0.8342, 0.0016, 0.0135], ["N", 0.6688, 0.1683, 0.0141], ["N", 0.8353, 0.5024, 0.0142], ["N", 0.002, 0.8379, 0.0139], ["N", 0.0006, 0.3352, 0.0127], ["Ga", 0.167, 0.6671, 0.0556], ["Ga", 0.3339, 0.0007, 0.0554], ["Ga", 0.1671, 0.1677, 0.0552], ["Ga", 0.3328, 0.5, 0.0552], ["Ga", 0.4998, 0.8335, 0.0554], ["Ga", 0.4999, 0.3338, 0.0556], ["Ga", 0.6662, 0.6669, 0.0553], ["Ga", 0.8337, 0.0002, 0.0554], ["Ga", 0.6671, 0.1665, 0.0557], ["Ga", 0.8338, 0.5004, 0.0559], ["Ga", 0.0006, 0.8343, 0.0556], ["Ga", 0.0003, 0.3334, 0.055], ["N", 0.0, 0.5, 0.0693], ["N", 0.1667, 0.8333, 0.0693], ["N", 0.0, 0.0, 0.0693], ["N", 0.1667, 0.3333, 0.0693], ["N", 0.3333, 0.6667, 0.0693], ["N", 0.3333, 0.1667, 0.0693], ["N", 0.5, 0.5, 0.0693], ["N", 0.6667, 0.8333, 0.0693], ["N", 0.5, 0.0, 0.0693], ["N", 0.6667, 0.3333, 0.0693], ["N", 0.8333, 0.6667, 0.0693], ["N", 0.8333, 0.1667, 0.0693], ["Ga", 0.0, 0.5, 0.1113], ["Ga", 0.1667, 0.8333, 0.1113], ["Ga", 0.0, 0.0, 0.1113], ["Ga", 0.1667, 0.3333, 0.1113], ["Ga", 0.3333, 0.6667, 0.1113], ["Ga", 0.3333, 0.1667, 0.1113], ["Ga", 0.5, 0.5, 0.1113], ["Ga", 0.6667, 0.8333, 0.1113], ["Ga", 0.5, 0.0, 0.1113], ["Ga", 0.6667, 0.3333, 0.1113], ["Ga", 0.8333, 0.6667, 0.1113], ["Ga", 0.8333, 0.1667, 0.1113], ["N", 0.1667, 0.6667, 0.125], ["N", 0.3333, 1.0, 0.125], ["N", 0.1667, 0.1667, 0.125], ["N", 0.3333, 0.5, 0.125], ["N", 0.5, 0.8333, 0.125], ["N", 0.5, 0.3333, 0.125], ["N", 0.6667, 0.6667, 0.125], ["N", 0.8333, 1.0, 0.125], ["N", 0.6667, 0.1667, 0.125], ["N", 0.8333, 0.5, 0.125], ["N", 0.0, 0.8333, 0.125], ["N", 1.0, 0.3333, 0.125], ["Ga", 0.1667, 0.6667, 0.1669], ["Ga", 0.3333, 1.0, 0.1669], ["Ga", 0.1667, 0.1667, 0.1669], ["Ga", 0.3333, 0.5, 0.1669], ["Ga", 0.5, 0.8333, 0.1669], ["Ga", 0.5, 0.3333, 0.1669], ["Ga", 0.6667, 0.6667, 0.1669], ["Ga", 0.8333, 1.0, 0.1669], ["Ga", 0.6667, 0.1667, 0.1669], ["Ga", 0.8333, 0.5, 0.1669], ["Ga", 0.0, 0.8333, 0.1669], ["Ga", 1.0, 0.3333, 0.1669], ["N", 0.0, 0.5, 0.1806], ["N", 0.1667, 0.8333, 0.1806], ["N", 0.0, 0.0, 0.1806], ["N", 0.1667, 0.3333, 0.1806], ["N", 0.3333, 0.6667, 0.1806], ["N", 0.3333, 0.1667, 0.1806], ["N", 0.5, 0.5, 0.1806], ["N", 0.6667, 0.8333, 0.1806], ["N", 0.5, 0.0, 0.1806], ["N", 0.6667, 0.3333, 0.1806], ["N", 0.8333, 0.6667, 0.1806], ["N", 0.8333, 0.1667, 0.1806], ["Ga", 0.0, 0.5, 0.2225], ["Ga", 0.1667, 0.8333, 0.2225], ["Ga", 0.0, 0.0, 0.2225], ["Ga", 0.1667, 0.3333, 0.2225], ["Ga", 0.3333, 0.6667, 0.2225], ["Ga", 0.3333, 0.1667, 0.2225], ["Ga", 0.5, 0.5, 0.2225], ["Ga", 0.6667, 0.8333, 0.2225], ["Ga", 0.5, 0.0, 0.2225], ["Ga", 0.6667, 0.3333, 0.2225], ["Ga", 0.8333, 0.6667, 0.2225], ["Ga", 0.8333, 0.1667, 0.2225], ["N", 0.1667, 0.6667, 0.2362], ["N", 0.3333, 1.0, 0.2362], ["N", 0.1667, 0.1667, 0.2362], ["N", 0.3333, 0.5, 0.2362], ["N", 0.5, 0.8333, 0.2362], ["N", 0.5, 0.3333, 0.2362], ["N", 0.6667, 0.6667, 0.2362], ["N", 0.8333, 1.0, 0.2362], ["N", 0.6667, 0.1667, 0.2362], ["N", 0.8333, 0.5, 0.2362], ["N", 0.0, 0.8333, 0.2362], ["N", 1.0, 0.3333, 0.2362], ["H", 0.3333, 1.0, 0.2581], ["H", 0.1667, 0.1667, 0.2581], ["H", 0.3333, 0.5, 0.2581], ["H", 0.5, 0.8333, 0.2581], ["H", 0.6667, 0.6667, 0.2581], ["H", 0.6667, 0.1667, 0.2581], ["H", 0.8333, 0.5, 0.2581], ["H", 0.0, 0.8333, 0.2581], ["H", 1.0, 0.3333, 0.2581], ["O", 0.8506, 0.4962, 0.9114], ["Sc", 0.1868, 0.1579, 0.6699], ["Sc", 0.3464, 0.6869, 0.882], ["Sc", 0.6902, 0.4817, 0.8896], ["Sc", 0.0002, 0.8102, 0.6675], ["O", 0.5146, 0.9974, 0.6398], ["O", 0.4506, 0.7656, 0.8441], ["O", 0.187, 0.696, 0.9123], ["Sc", 0.512, 0.0564, 0.8792], ["O", 0.3844, 0.6649, 0.7477], ["O", 0.1858, 0.3227, 0.6407], ["Sc", 0.6782, 0.1724, 0.6606], ["O", 0.6704, 0.1707, 0.9138], ["O", 0.1908, 0.5998, 0.7999], ["Sc", 0.1827, 0.5795, 0.7583], ["Sc", 0.3584, 0.4895, 0.6637], ["Sc", 0.3066, 0.81, 0.8228], ["O", 0.1682, 0.7689, 0.7483], ["O", 0.9932, 0.4604, 0.7389], ["Sc", 0.0054, 0.1699, 0.9329], ["O", 0.3699, 0.117, 0.7419], ["O", 0.8416, 0.0068, 0.9101], ["O", 0.6721, 0.3227, 0.9622], ["O", 0.3168, 0.52, 0.9066], ["O", 0.8319, 0.6185, 0.7403], ["Sc", 0.0366, 0.5638, 0.8256], ["O", 0.0127, 0.6529, 0.6875], ["O", 0.1696, 0.8433, 0.9604], ["O", 0.8515, 0.5355, 0.7949], ["O", 0.1777, 0.4793, 0.687], ["O", 0.5086, 0.4928, 0.6383], ["Sc", 0.4977, 0.1181, 0.7717], ["O", 0.6812, 0.0065, 0.6869], ["Sc", 0.721, 0.3867, 0.8291], ["O", 0.4871, 0.8694, 0.905], ["O", 0.3438, 0.8338, 0.6873], ["O", 0.6901, 0.9317, 0.7941], ["O", 0.6844, 0.8107, 0.7433], ["Sc", 0.6741, 0.9921, 0.9329], ["O", 0.7209, 0.676, 0.9045], ["Sc", 0.8182, 0.2601, 0.8766], ["O", 0.5246, 0.9899, 0.7399], ["Sc", 0.8938, 0.7629, 0.8289], ["Sc", 0.8359, 0.3395, 0.9391], ["Sc", 0.7047, 0.1328, 0.7217], ["O", 0.536, 0.4699, 0.7415], ["O", 0.9768, 0.3257, 0.9114], ["O", 0.3456, 0.955, 0.8544], ["O", 0.6441, 0.2884, 0.867], ["Sc", 0.1705, 0.8457, 0.8792], ["O", 0.3459, 0.1815, 0.96], ["O", 0.0023, 0.5104, 0.9598], ["Sc", 0.992, 0.7237, 0.7719], ["Sc", 0.6688, 0.6688, 0.945], ["O", 0.6822, 0.4766, 0.6945], ["O", 0.676, 0.8483, 0.6421], ["O", 0.0092, 0.9911, 0.6433], ["Sc", 0.2995, 0.9247, 0.7232], ["O", 0.32, 0.1439, 0.6403], ["O", 0.0354, 0.8475, 0.9128], ["O", 0.5117, 0.3538, 0.9127], ["O", 0.5189, 0.1498, 0.6876], ["Sc", 0.1747, 0.0214, 0.9369], ["Sc", 0.3483, 0.9977, 0.6609], ["Sc", 0.0174, 0.3286, 0.6608], ["Sc", 0.6861, 0.4481, 0.7658], ["O", 0.9153, 0.8448, 0.7858], ["O", 0.1744, 0.8208, 0.6411], ["O", 0.846, 0.1647, 0.6399], ["O", 0.3547, 0.6635, 0.6425], ["O", 0.8373, 0.67, 0.9615], ["O", 0.0795, 0.7585, 0.8124], ["Sc", 0.6521, 0.904, 0.8366], ["Sc", 0.5255, 0.8432, 0.7647], ["O", 0.8343, 0.1623, 0.9592], ["O", 0.5104, 0.0072, 0.9597], ["O", 0.3469, 0.3329, 0.693], ["O", 0.3144, 0.6735, 0.9602], ["O", 0.686, 0.0709, 0.8592], ["Sc", 0.8438, 0.9859, 0.6681], ["Sc", 0.1708, 0.5149, 0.9343], ["O", 0.1782, 0.1822, 0.9152], ["O", 0.5026, 0.6394, 0.6924], ["O", 0.6619, 0.2893, 0.7402], ["O", 0.1939, 0.3943, 0.7463], ["Sc", 0.7014, 0.6748, 0.7167], ["O", 0.8926, 0.3739, 0.8409], ["Sc", 0.5106, 0.1961, 0.9371], ["O", 0.1946, 0.9854, 0.689], ["Sc", 0.8739, 0.863, 0.8887], ["O", 0.4346, 0.9321, 0.7919], ["O", 0.038, 0.497, 0.6393], ["O", 0.6812, 0.3307, 0.6377], ["Sc", 0.5182, 0.8211, 0.6697], ["O", 0.0214, 0.8649, 0.86], ["Sc", 0.4946, 0.2858, 0.7135], ["Sc", 0.0239, 0.3035, 0.7239], ["O", 0.0247, 0.0302, 0.9605], ["O", 0.1768, 0.6756, 0.8573], ["O", 0.1718, 0.3527, 0.9576], ["Sc", 0.3414, 0.8471, 0.9385], ["O", 0.8487, 0.667, 0.6391], ["O", 0.0188, 0.1717, 0.6871], ["O", 0.7681, 0.5669, 0.8488], ["O", 0.7809, 0.8422, 0.8493], ["Sc", 0.8335, 0.9519, 0.7669], ["Sc", 0.9888, 0.6739, 0.9358], ["Sc", 0.3471, 0.366, 0.9291], ["O", 0.3454, 0.0152, 0.9124], ["Sc", 0.8748, 0.4943, 0.7115], ["O", 0.8633, 0.1304, 0.7428], ["Sc", 0.1756, 0.6518, 0.6673], ["Sc", 0.3786, 0.4982, 0.7277], ["O", 0.4934, 0.5066, 0.9599], ["Sc", 0.6795, 0.498, 0.6537], ["O", 0.5841, 0.2941, 0.796], ["O", 0.8461, 0.3002, 0.6919], ["O", 0.6638, 0.8374, 0.9596], ["O", 0.8461, 0.8233, 0.69]]}, "structure_after_r2scan": {"lattice_angstrom": [[9.567, 5.524, 0.0], [-9.567, 5.524, 0.0], [0.0, 0.0, 46.686]], "sites_fractional": [["Ga", 0.0029, 0.4983, 0.601], ["Ga", 0.1672, 0.8292, 0.6014], ["Ga", 0.0021, 0.9975, 0.6031], ["Ga", 0.1684, 0.3289, 0.601], ["Ga", 0.3353, 0.6647, 0.6023], ["Ga", 0.333, 0.1643, 0.6017], ["Ga", 0.4997, 0.4977, 0.5993], ["Ga", 0.6676, 0.8312, 0.6031], ["Ga", 0.5014, 0.9954, 0.6001], ["Ga", 0.669, 0.3301, 0.5986], ["Ga", 0.8379, 0.6678, 0.5999], ["Ga", 0.8354, 0.1623, 0.6003], ["N", 0.1701, 0.6652, 0.5875], ["N", 0.3343, 0.9974, 0.5877], ["N", 0.1661, 0.1625, 0.5876], ["N", 0.3324, 0.4979, 0.5874], ["N", 0.5012, 0.829, 0.5876], ["N", 0.4998, 0.3296, 0.5869], ["N", 0.6685, 0.6663, 0.5875], ["N", 0.8354, 0.9954, 0.5881], ["N", 0.6685, 0.1625, 0.5868], ["N", 0.837, 0.4994, 0.5868], ["N", 0.0039, 0.8343, 0.5875], ["N", 0.0019, 0.3302, 0.5873], ["Ga", 0.1676, 0.6668, 0.5457], ["Ga", 0.3333, 0.9997, 0.5458], ["Ga", 0.1662, 0.1658, 0.5458], ["Ga", 0.3327, 0.5, 0.5455], ["Ga", 0.5003, 0.8323, 0.5458], ["Ga", 0.4993, 0.3324, 0.5452], ["Ga", 0.6672, 0.6675, 0.5456], ["Ga", 0.8338, 0.9989, 0.546], ["Ga", 0.667, 0.1658, 0.545], ["Ga", 0.8345, 0.5005, 0.5452], ["Ga", 0.001, 0.8343, 0.5456], ["Ga", 0.0005, 0.333, 0.5455], ["N", 0.0, 0.5, 0.5316], ["N", 0.1667, 0.8333, 0.5316], ["N", 0.0, 0.0, 0.5316], ["N", 0.1667, 0.3333, 0.5316], ["N", 0.3333, 0.6667, 0.5316], ["N", 0.3333, 0.1667, 0.5316], ["N", 0.5, 0.5, 0.5316], ["N", 0.6667, 0.8333, 0.5316], ["N", 0.5, 0.0, 0.5316], ["N", 0.6667, 0.3333, 0.5316], ["N", 0.8333, 0.6667, 0.5316], ["N", 0.8333, 0.1667, 0.5316], ["Ga", 0.0, 0.5, 0.4897], ["Ga", 0.1667, 0.8333, 0.4897], ["Ga", 0.0, 0.0, 0.4897], ["Ga", 0.1667, 0.3333, 0.4897], ["Ga", 0.3333, 0.6667, 0.4897], ["Ga", 0.3333, 0.1667, 0.4897], ["Ga", 0.5, 0.5, 0.4897], ["Ga", 0.6667, 0.8333, 0.4897], ["Ga", 0.5, 0.0, 0.4897], ["Ga", 0.6667, 0.3333, 0.4897], ["Ga", 0.8333, 0.6667, 0.4897], ["Ga", 0.8333, 0.1667, 0.4897], ["N", 0.1667, 0.6667, 0.476], ["N", 0.3333, 1.0, 0.476], ["N", 0.1667, 0.1667, 0.476], ["N", 0.3333, 0.5, 0.476], ["N", 0.5, 0.8333, 0.476], ["N", 0.5, 0.3333, 0.476], ["N", 0.6667, 0.6667, 0.476], ["N", 0.8333, 1.0, 0.476], ["N", 0.6667, 0.1667, 0.476], ["N", 0.8333, 0.5, 0.476], ["N", 0.0, 0.8333, 0.476], ["N", 1.0, 0.3333, 0.476], ["Ga", 0.1667, 0.6667, 0.4341], ["Ga", 0.3333, 1.0, 0.4341], ["Ga", 0.1667, 0.1667, 0.4341], ["Ga", 0.3333, 0.5, 0.4341], ["Ga", 0.5, 0.8333, 0.4341], ["Ga", 0.5, 0.3333, 0.4341], ["Ga", 0.6667, 0.6667, 0.4341], ["Ga", 0.8333, 1.0, 0.4341], ["Ga", 0.6667, 0.1667, 0.4341], ["Ga", 0.8333, 0.5, 0.4341], ["Ga", 0.0, 0.8333, 0.4341], ["Ga", 1.0, 0.3333, 0.4341], ["N", 0.0, 0.5, 0.4204], ["N", 0.1667, 0.8333, 0.4204], ["N", 0.0, 0.0, 0.4204], ["N", 0.1667, 0.3333, 0.4204], ["N", 0.3333, 0.6667, 0.4204], ["N", 0.3333, 0.1667, 0.4204], ["N", 0.5, 0.5, 0.4204], ["N", 0.6667, 0.8333, 0.4204], ["N", 0.5, 0.0, 0.4204], ["N", 0.6667, 0.3333, 0.4204], ["N", 0.8333, 0.6667, 0.4204], ["N", 0.8333, 0.1667, 0.4204], ["Ga", 0.0, 0.5, 0.3785], ["Ga", 0.1667, 0.8333, 0.3785], ["Ga", 0.0, 0.0, 0.3785], ["Ga", 0.1667, 0.3333, 0.3785], ["Ga", 0.3333, 0.6667, 0.3785], ["Ga", 0.3333, 0.1667, 0.3785], ["Ga", 0.5, 0.5, 0.3785], ["Ga", 0.6667, 0.8333, 0.3785], ["Ga", 0.5, 0.0, 0.3785], ["Ga", 0.6667, 0.3333, 0.3785], ["Ga", 0.8333, 0.6667, 0.3785], ["Ga", 0.8333, 0.1667, 0.3785], ["N", 0.1667, 0.6667, 0.3648], ["N", 0.3333, 1.0, 0.3648], ["N", 0.1667, 0.1667, 0.3648], ["N", 0.3333, 0.5, 0.3648], ["N", 0.5, 0.8333, 0.3648], ["N", 0.5, 0.3333, 0.3648], ["N", 0.6667, 0.6667, 0.3648], ["N", 0.8333, 1.0, 0.3648], ["N", 0.6667, 0.1667, 0.3648], ["N", 0.8333, 0.5, 0.3648], ["N", 0.0, 0.8333, 0.3648], ["N", 1.0, 0.3333, 0.3648], ["H", 0.3333, 1.0, 0.3429], ["H", 0.1667, 0.1667, 0.3429], ["H", 0.3333, 0.5, 0.3429], ["H", 0.5, 0.8333, 0.3429], ["H", 0.6667, 0.6667, 0.3429], ["H", 0.6667, 0.1667, 0.3429], ["H", 0.8333, 0.5, 0.3429], ["H", 0.0, 0.8333, 0.3429], ["H", 1.0, 0.3333, 0.3429], ["Ga", 0.9974, 0.5037, 0.0004], ["Ga", 0.1629, 0.8364, 0.0004], ["Ga", 0.9973, 0.004, 0.9994], ["Ga", 0.1632, 0.3365, 0.9981], ["Ga", 0.3281, 0.6684, 0.9992], ["Ga", 0.3303, 0.1708, 0.0003], ["Ga", 0.4917, 0.499, 0.9998], ["Ga", 0.6618, 0.8373, 0.9998], ["Ga", 0.4984, 0.0034, 1.0], ["Ga", 0.6631, 0.3349, 0.0015], ["Ga", 0.8313, 0.6692, 0.0014], ["Ga", 0.8287, 0.166, 0.9994], ["N", 0.1625, 0.6694, 0.014], ["N", 0.3312, 0.0034, 0.0135], ["N", 0.1644, 0.1719, 0.0134], ["N", 0.3274, 0.5018, 0.0133], ["N", 0.495, 0.8346, 0.0135], ["N", 0.4969, 0.3361, 0.0141], ["N", 0.6614, 0.6682, 0.013], ["N", 0.8299, 0.0012, 0.0135], ["N", 0.6647, 0.1674, 0.0142], ["N", 0.8309, 0.502, 0.0142], ["N", 0.9974, 0.8376, 0.0139], ["N", 0.9962, 0.3346, 0.0127], ["Ga", 0.1664, 0.6671, 0.0555], ["Ga", 0.3334, 0.0006, 0.0554], ["Ga", 0.1665, 0.1679, 0.0552], ["Ga", 0.3321, 0.5, 0.0551], ["Ga", 0.4992, 0.8333, 0.0553], ["Ga", 0.4995, 0.3338, 0.0557], ["Ga", 0.6657, 0.6668, 0.0552], ["Ga", 0.8332, 0.0002, 0.0553], ["Ga", 0.6667, 0.1663, 0.0556], ["Ga", 0.8335, 0.5002, 0.0558], ["Ga", 0.0001, 0.8344, 0.0556], ["Ga", 0.9999, 0.3333, 0.0549], ["N", 0.0, 0.5, 0.0693], ["N", 0.1667, 0.8333, 0.0693], ["N", 0.0, 0.0, 0.0693], ["N", 0.1667, 0.3333, 0.0693], ["N", 0.3333, 0.6667, 0.0693], ["N", 0.3333, 0.1667, 0.0693], ["N", 0.5, 0.5, 0.0693], ["N", 0.6667, 0.8333, 0.0693], ["N", 0.5, 0.0, 0.0693], ["N", 0.6667, 0.3333, 0.0693], ["N", 0.8333, 0.6667, 0.0693], ["N", 0.8333, 0.1667, 0.0693], ["Ga", 0.0, 0.5, 0.1113], ["Ga", 0.1667, 0.8333, 0.1113], ["Ga", 0.0, 0.0, 0.1113], ["Ga", 0.1667, 0.3333, 0.1113], ["Ga", 0.3333, 0.6667, 0.1113], ["Ga", 0.3333, 0.1667, 0.1113], ["Ga", 0.5, 0.5, 0.1113], ["Ga", 0.6667, 0.8333, 0.1113], ["Ga", 0.5, 0.0, 0.1113], ["Ga", 0.6667, 0.3333, 0.1113], ["Ga", 0.8333, 0.6667, 0.1113], ["Ga", 0.8333, 0.1667, 0.1113], ["N", 0.1667, 0.6667, 0.125], ["N", 0.3333, 1.0, 0.125], ["N", 0.1667, 0.1667, 0.125], ["N", 0.3333, 0.5, 0.125], ["N", 0.5, 0.8333, 0.125], ["N", 0.5, 0.3333, 0.125], ["N", 0.6667, 0.6667, 0.125], ["N", 0.8333, 1.0, 0.125], ["N", 0.6667, 0.1667, 0.125], ["N", 0.8333, 0.5, 0.125], ["N", 0.0, 0.8333, 0.125], ["N", 1.0, 0.3333, 0.125], ["Ga", 0.1667, 0.6667, 0.1669], ["Ga", 0.3333, 1.0, 0.1669], ["Ga", 0.1667, 0.1667, 0.1669], ["Ga", 0.3333, 0.5, 0.1669], ["Ga", 0.5, 0.8333, 0.1669], ["Ga", 0.5, 0.3333, 0.1669], ["Ga", 0.6667, 0.6667, 0.1669], ["Ga", 0.8333, 1.0, 0.1669], ["Ga", 0.6667, 0.1667, 0.1669], ["Ga", 0.8333, 0.5, 0.1669], ["Ga", 0.0, 0.8333, 0.1669], ["Ga", 1.0, 0.3333, 0.1669], ["N", 0.0, 0.5, 0.1806], ["N", 0.1667, 0.8333, 0.1806], ["N", 0.0, 0.0, 0.1806], ["N", 0.1667, 0.3333, 0.1806], ["N", 0.3333, 0.6667, 0.1806], ["N", 0.3333, 0.1667, 0.1806], ["N", 0.5, 0.5, 0.1806], ["N", 0.6667, 0.8333, 0.1806], ["N", 0.5, 0.0, 0.1806], ["N", 0.6667, 0.3333, 0.1806], ["N", 0.8333, 0.6667, 0.1806], ["N", 0.8333, 0.1667, 0.1806], ["Ga", 0.0, 0.5, 0.2225], ["Ga", 0.1667, 0.8333, 0.2225], ["Ga", 0.0, 0.0, 0.2225], ["Ga", 0.1667, 0.3333, 0.2225], ["Ga", 0.3333, 0.6667, 0.2225], ["Ga", 0.3333, 0.1667, 0.2225], ["Ga", 0.5, 0.5, 0.2225], ["Ga", 0.6667, 0.8333, 0.2225], ["Ga", 0.5, 0.0, 0.2225], ["Ga", 0.6667, 0.3333, 0.2225], ["Ga", 0.8333, 0.6667, 0.2225], ["Ga", 0.8333, 0.1667, 0.2225], ["N", 0.1667, 0.6667, 0.2362], ["N", 0.3333, 1.0, 0.2362], ["N", 0.1667, 0.1667, 0.2362], ["N", 0.3333, 0.5, 0.2362], ["N", 0.5, 0.8333, 0.2362], ["N", 0.5, 0.3333, 0.2362], ["N", 0.6667, 0.6667, 0.2362], ["N", 0.8333, 1.0, 0.2362], ["N", 0.6667, 0.1667, 0.2362], ["N", 0.8333, 0.5, 0.2362], ["N", 0.0, 0.8333, 0.2362], ["N", 1.0, 0.3333, 0.2362], ["H", 0.3333, 1.0, 0.2581], ["H", 0.1667, 0.1667, 0.2581], ["H", 0.3333, 0.5, 0.2581], ["H", 0.5, 0.8333, 0.2581], ["H", 0.6667, 0.6667, 0.2581], ["H", 0.6667, 0.1667, 0.2581], ["H", 0.8333, 0.5, 0.2581], ["H", 0.0, 0.8333, 0.2581], ["H", 1.0, 0.3333, 0.2581], ["O", 0.8337, 0.4942, 0.912], ["Sc", 0.1746, 0.1557, 0.6702], ["Sc", 0.3283, 0.6856, 0.8822], ["Sc", 0.6732, 0.4791, 0.8899], ["Sc", 0.9894, 0.8085, 0.6679], ["O", 0.5042, 0.9965, 0.6401], ["O", 0.4304, 0.7623, 0.8442], ["O", 0.1716, 0.694, 0.9125], ["Sc", 0.4935, 0.054, 0.8796], ["O", 0.3662, 0.6599, 0.7483], ["O", 0.1744, 0.3203, 0.6412], ["Sc", 0.6683, 0.1708, 0.6607], ["O", 0.6554, 0.1684, 0.914], ["O", 0.1712, 0.5975, 0.8], ["Sc", 0.1647, 0.5754, 0.7584], ["Sc", 0.3469, 0.4872, 0.6642], ["Sc", 0.286, 0.8064, 0.8228], ["O", 0.1527, 0.7664, 0.7486], ["O", 0.9744, 0.4542, 0.7395], ["Sc", 0.9906, 0.1673, 0.9326], ["O", 0.3536, 0.1147, 0.7416], ["O", 0.8265, 0.0045, 0.9101], ["O", 0.6587, 0.3201, 0.9625], ["O", 0.3021, 0.5198, 0.9067], ["O", 0.8168, 0.6137, 0.7407], ["Sc", 0.017, 0.5603, 0.8258], ["O", 0.0017, 0.6511, 0.688], ["O", 0.1572, 0.8425, 0.9606], ["O", 0.833, 0.5361, 0.7959], ["O", 0.166, 0.4782, 0.6874], ["O", 0.4987, 0.4915, 0.6388], ["Sc", 0.4802, 0.1152, 0.7716], ["O", 0.6685, 0.0032, 0.687], ["Sc", 0.7014, 0.3824, 0.8294], ["O", 0.4706, 0.8674, 0.9054], ["O", 0.3323, 0.832, 0.6875], ["O", 0.6698, 0.9248, 0.7943], ["O", 0.6652, 0.8043, 0.7438], ["Sc", 0.6594, 0.9895, 0.9328], ["O", 0.7048, 0.6725, 0.9048], ["Sc", 0.8006, 0.2551, 0.8767], ["O", 0.5058, 0.9861, 0.7401], ["Sc", 0.8713, 0.7562, 0.8286], ["Sc", 0.8211, 0.3373, 0.939], ["Sc", 0.6847, 0.1289, 0.7215], ["O", 0.5214, 0.4672, 0.7417], ["O", 0.9609, 0.3228, 0.9115], ["O", 0.3248, 0.9487, 0.8554], ["O", 0.6263, 0.2839, 0.8675], ["Sc", 0.1493, 0.8382, 0.8794], ["O", 0.3327, 0.1794, 0.9604], ["O", 0.989, 0.5077, 0.9599], ["Sc", 0.9756, 0.7217, 0.7723], ["Sc", 0.6565, 0.6668, 0.9454], ["O", 0.6688, 0.4743, 0.6947], ["O", 0.6654, 0.8465, 0.6424], ["O", 0.9986, 0.9892, 0.6437], ["Sc", 0.2842, 0.921, 0.7232], ["O", 0.3109, 0.143, 0.6408], ["O", 0.0192, 0.8454, 0.9131], ["O", 0.4966, 0.3512, 0.9132], ["O", 0.5102, 0.1476, 0.6883], ["Sc", 0.1613, 0.0202, 0.9367], ["Sc", 0.3381, 0.9963, 0.6612], ["Sc", 0.0061, 0.3269, 0.6615], ["Sc", 0.6701, 0.445, 0.7661], ["O", 0.8979, 0.8424, 0.7856], ["O", 0.1651, 0.8195, 0.6413], ["O", 0.8366, 0.1627, 0.6403], ["O", 0.3443, 0.6612, 0.6428], ["O", 0.8263, 0.6699, 0.9618], ["O", 0.0618, 0.7563, 0.8128], ["Sc", 0.6323, 0.899, 0.8369], ["Sc", 0.5067, 0.8391, 0.765], ["O", 0.8222, 0.1608, 0.9592], ["O", 0.4981, 0.0045, 0.9599], ["O", 0.3333, 0.3306, 0.6935], ["O", 0.3013, 0.6718, 0.9604], ["O", 0.6665, 0.0651, 0.8598], ["Sc", 0.8318, 0.9831, 0.6687], ["Sc", 0.1561, 0.5125, 0.9345], ["O", 0.1648, 0.1815, 0.9152], ["O", 0.4887, 0.6369, 0.693], ["O", 0.6455, 0.2858, 0.7405], ["O", 0.1767, 0.3901, 0.7467], ["Sc", 0.6861, 0.6709, 0.7171], ["O", 0.8726, 0.3698, 0.841], ["Sc", 0.4964, 0.1942, 0.9373], ["O", 0.1829, 0.9832, 0.6893], ["Sc", 0.8561, 0.8583, 0.8887], ["O", 0.4167, 0.9298, 0.7922], ["O", 0.0269, 0.4946, 0.6397], ["O", 0.6736, 0.3309, 0.6382], ["Sc", 0.5062, 0.8182, 0.6702], ["O", 0.9991, 0.854, 0.8602], ["Sc", 0.481, 0.2839, 0.7136], ["Sc", 0.005, 0.2962, 0.7247], ["O", 0.0124, 0.0297, 0.9607], ["O", 0.1565, 0.671, 0.8575], ["O", 0.1602, 0.3519, 0.9577], ["Sc", 0.3278, 0.8454, 0.9387], ["O", 0.8397, 0.6665, 0.6394], ["O", 0.0061, 0.1685, 0.6877], ["O", 0.7488, 0.5618, 0.8492], ["O", 0.7622, 0.8382, 0.8493], ["Sc", 0.8136, 0.9472, 0.7671], ["Sc", 0.975, 0.672, 0.9359], ["Sc", 0.3332, 0.3656, 0.9291], ["O", 0.3326, 0.0149, 0.9133], ["Sc", 0.8608, 0.4917, 0.7116], ["O", 0.8415, 0.125, 0.7433], ["Sc", 0.1641, 0.65, 0.6675], ["Sc", 0.362, 0.4949, 0.7282], ["O", 0.4825, 0.5043, 0.9603], ["Sc", 0.6702, 0.4974, 0.6539], ["O", 0.5677, 0.2906, 0.7959], ["O", 0.8335, 0.2972, 0.6923], ["O", 0.6526, 0.836, 0.9598], ["O", 0.8339, 0.8198, 0.6905]]}, "definitions": "The barrier for holes is the channel's valence edge less the insulator's, and that for electrons is the insulator's conduction edge less the channel's. By our own rule, the glass's valence edge passes over one filled level for every 20 anions, which in oxides usually puts it 0.2 to 0.7 eV under the highest, and with nitrogen can put it further. Its conduction edge passes over up to as many empty levels that are spread over fewer than ten atoms.", "notes_on_the_results": {"known_limit": "Against 12 measured cases on GaN and SiC, ten of this method's conduction edges were within about 0.8 eV, as often high as low. MgO's was about 3 eV too low, and that of an oxide of Al and Ti 1.5 eV too high. So a change in the barrier for electrons between insulators was no better than predicting none. "}, "run_times": ["r²SCAN and HSE06 on the channel's crystal (4 atoms): 11 s on 16 vCPUs (Intel Xeon).", "melt, quench and vibrations of the glass with PET-MAD, 6 runs (105 atoms): 959 to 2,937 s each on 4 vCPUs (AMD EPYC, Intel Xeon).", "r²SCAN relaxation of the glass in the DFT code, 6 runs (105 atoms): 75 to 466 s each on 16 vCPUs (AMD EPYC, Intel Xeon).", "levels of the glass in the DFT code, once with HSE06 and twice with dielectric-dependent PBE0, 6 runs (105 atoms): 253 to 497 s each on 16 vCPUs (AMD EPYC).", "melt and quench of the insulator on the channel with PET-MAD, 10 runs (287 atoms): 556 to 1,922 s each on 16 vCPUs (AMD EPYC, Intel Xeon).", "r²SCAN relaxation of the stack in the DFT code, 10 runs (377 atoms): 369 to 1,506 s each on 16 vCPUs (AMD EPYC, Intel Xeon)."]}